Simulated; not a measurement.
{"formula": "CaFeAsF", "space_group": "P4/nmm", "property": "infrared spectrum", "method": {"name": "r²SCAN, from the harmonic vibrations at Γ and the Born charges, with those charges from Berry phases, and with the electronic permittivity in PBEsol+U (U = 3.5 eV on Fe)", "program": "dft", "known_error": "In our tests of r²SCAN on 200 measured infrared and Raman lines of 41 crystals, half of the frequencies were within 1.6% and nine in ten within 7%, soft ones worst, but no intensity was compared with a measurement; none of those tests was on a magnet."}, "notes": ["By symmetry, the optical modes are 2A1g + 2B1g + 4Eg, seen in Raman spectra alone; and 3A2u + 3Eu, seen in infrared spectra alone.", "Only a few kinds of bond are examined in naming a mode's motion, so it may also stretch others.", "The magnetic order has less symmetry than the atoms, and the modes are averaged over its domains, so any splitting that it causes is left out.", "The lines are at their harmonic, transverse frequencies. Stability away from Γ wasn't calculated. Intensities are areas, averaged over directions and for a mole of the formula as it's written. A relative one has the largest as 100, and is null where symmetry forbids the line. Brackets give the direction of the field that is absorbed. Only the main shares of the kinetic energy are given.", "The remaining notes are on the crystal's structure and ground state.", "In square sheets of Fe in tetrahedra, r²SCAN gives moments that are too large, and often a gap. Real crystals with such sheets are mostly metals, with smaller moments or, as in FeSe and LiFeAs, no magnetic order.", "r²SCAN can choose the wrong magnetic order, or give one to a crystal that really has none."], "caution": "Some of these results are doubtful; see the notes after them.", "values": {"infrared_active_lines": 6, "strongest_line_cm-1": 257, "its_intensity_km_per_mol": 520, "total_intensity_km_per_mol": 1302, "highest_polar_longitudinal_frequency_cm-1": 417, "lines": [{"frequency_cm-1": 97, "symmetry": "Eu (⊥ c)", "relative_intensity": 12, "raman_active": false, "kinetic_energy": "Ca 45%, F 23%, Fe 19%"}, {"frequency_cm-1": 120, "symmetry": "Eg", "relative_intensity": null, "raman_active": true, "kinetic_energy": "As 67%, Fe 27%"}, {"frequency_cm-1": 128, "symmetry": "A2u (∥ c)", "relative_intensity": 20, "raman_active": false, "kinetic_energy": "Ca 62%, As 19%"}, {"frequency_cm-1": 170, "symmetry": "Eg", "relative_intensity": null, "raman_active": true, "kinetic_energy": "Ca 89%"}, {"frequency_cm-1": 182, "symmetry": "A1g", "relative_intensity": null, "raman_active": true, "kinetic_energy": "As 92%", "motion": "stretches Fe–As"}, {"frequency_cm-1": 204, "symmetry": "B1g", "relative_intensity": null, "raman_active": true, "kinetic_energy": "Fe 100%", "motion": "stretches Fe–As"}, {"frequency_cm-1": 233, "symmetry": "Eu (⊥ c)", "relative_intensity": 14, "raman_active": false, "kinetic_energy": "Fe 52%, As 47%", "motion": "stretches Fe–As"}, {"frequency_cm-1": 240, "symmetry": "B1g", "relative_intensity": null, "raman_active": true, "kinetic_energy": "F 100%", "motion": "stretches Ca–F"}, {"frequency_cm-1": 257, "symmetry": "Eu (⊥ c)", "relative_intensity": 100, "raman_active": false, "kinetic_energy": "F 66%, Ca 34%", "motion": "stretches Ca–F"}, {"frequency_cm-1": 258, "symmetry": "A2u (∥ c)", "relative_intensity": 34, "raman_active": false, "kinetic_energy": "Fe 50%, As 27%, F 20%", "motion": "stretches Fe–As"}, {"frequency_cm-1": 262, "symmetry": "A1g", "relative_intensity": null, "raman_active": true, "kinetic_energy": "Ca 92%"}, {"frequency_cm-1": 263, "symmetry": "Eg", "relative_intensity": null, "raman_active": true, "kinetic_energy": "Fe 68%, As 31%", "motion": "stretches Fe–As"}, {"frequency_cm-1": 308, "symmetry": "A2u (∥ c)", "relative_intensity": 70, "raman_active": false, "kinetic_energy": "F 62%, As 15%", "motion": "stretches Ca–F"}, {"frequency_cm-1": 330, "symmetry": "Eg", "relative_intensity": null, "raman_active": true, "kinetic_energy": "F 95%", "motion": "stretches Ca–F"}]}, "structure": {"origin_choice": 2, "cell": {"a": 3.915, "c": 8.583}, "sites": [["Ca", "2c", 0.25, 0.25, 0.3502], ["Fe", "2a", 0.75, 0.25, 0], ["As", "2c", 0.25, 0.25, 0.8314], ["F", "2b", 0.75, 0.25, 0.5]], "relaxed_in": "r²SCAN", "starting_structure": "a calculated one from the Open Quantum Materials Database"}, "ground_state": {"method": "r²SCAN", "program": "dft", "energy_above_hull_meV_per_atom": 0, "magnetic_order": "antiferromagnetic"}, "notes_on_the_results": {"notes": ["For one entry of the Born tensor of the site Fe, r²SCAN gives 0.66 e and HSE06 gives −2.51 e. So large a difference is rare in our runs, and either calculation's Born charges may be far off, as may any figure that rests on them.", "HSE06 gave no electronic permittivity. The response to a field didn't converge with the k-points of our usual mesh, and no finer one was run. So PBEsol stood in for HSE06, with a U of 3.5 eV on Fe. In our tests PBEsol+U's value was 8 to 34% above HSE06's in seven magnets, and 81% in one with a narrow gap, so it doesn't compare well with another crystal's in HSE06.", "The Born charges, as means over directions and each element's atoms, are 2.97 for Ca, 0.46 for Fe, −1.68 for As and −1.74 for F. A line's dipole needn't follow from the mean Born charges, since their principal values run from 0.04 to 0.66 for Fe, from −2.00 to −1.03 for As and from −2.53 to −1.35 for F.", "The remaining notes are on the crystal's structure and ground state.", "In its magnetic order, a distortion strains the crystal by up to 1.5%, which is averaged out in the structure that is given."]}, "run_times": {"this_property": ["r²SCAN finite-difference Γ-point phonons with their ground state (16 atoms, 147 k-points, spin-polarised): 3.7 min on 16 vCPUs (AMD EPYC).", "r²SCAN single point with Berry-phase polarisation, 11 runs (16 atoms, 7×7×7 k-mesh, spin-polarised): 18 s to 2.0 min each on 16 vCPUs, summing to 14 min.", "HSE06 single point (16 atoms, 32 k-points, spin-polarised): 32 s on 16 vCPUs (AMD EPYC).", "HSE06 DFPT permittivity and Born charges with their ground state (16 atoms, 32 k-points, spin-polarised): 43 min on 32 vCPUs (AMD EPYC).", "PBEsol+U single point, 6 runs (16 atoms, spin-polarised): from 6 s (24 k-points, light settings) to 20 s (147 k-points) on 4 vCPUs (AMD EPYC), summing to 64 s.", "PBEsol+U search for the lowest filling of the orbitals (16 atoms, 9 k-points, spin-polarised, light settings): 5 s on 4 vCPUs (AMD EPYC).", "PBEsol+U single point with band energies, 2 runs (16 atoms, 147 k-points, spin-polarised): 14 s (bands at 19 k-points) and 26 s (bands at 93 k-points) on 16 vCPUs (AMD EPYC).", "PBEsol+U DFPT permittivity and Born charges with their ground state (16 atoms, 147 k-points, 392-point k-mesh for the density and further k-points of its own for the field's response, spin-polarised): 3.1 min on 32 vCPUs (AMD EPYC).", "Together these used 30 vCPU-hours."]}}